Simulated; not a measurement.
{"formula": "CuIn3P2Te2", "space_group": "P-4m2", "property": "point defect", "of": {"defect": "N on Te's site"}, "method": {"name": "r²SCAN+rVV10 supercell at one k-point, searched from several starting structures in PBEsol, corrected for its size, and set against HSE06's band edges", "program": "VASP 6.6.1, with our DFT code for the band edges and the permittivity, and pydefect 0.10.1 for the correction", "known_error": "Twenty-four acceptors' levels were 0.26 eV from measured ones on average, and mostly too deep, and localised holes were up to 0.8 eV too deep; formation energies were 0.5 eV off for Schottky and Frenkel pairs, nearly all in halides, and a like calculation of neutral oxygen vacancies was 0.8 eV off."}, "notes": ["Charges from +1 to −1 were calculated, in a supercell of 48 atoms whose images lie 9.5 Å apart. There, at one mean-value k-point, away from Γ, VASP relaxed nine defect structures with PBEsol, and then, with r²SCAN+rVV10, the best at each charge that the defect held. A relaxation stops, often at its first step in the second functional, once it is predicted to gain under 4 meV more in the first or 8 meV in the second, and that gain is counted. One that runs out of steps may have up to 50 meV left. The size correction (after Kumagai and Oba) uses a static permittivity of 12.0 to 12.2 by axis, from our DFT code's perturbation theory with r²SCAN. That functional gives this crystal a direct gap of only 0.32 eV, so the permittivity is a rough one, from a coarse k-mesh that avoids the points of high symmetry.", "N₂ is taken as no richer than at 1000 K and 1 bar, and all else is at 0 K.", "Only the nearest neighbours are listed, so longer bonds may be left out.", "The remaining notes are on the crystal's structure and ground state.", "The ground state's two gaps alone don't show whether spin–orbit coupling has inverted the bands.", "r²SCAN+rVV10 puts Cu's and Ag's filled d levels too high, so such a compound's gap is typically 0.6 to 1.1 eV too narrow, and can close.", "With spin–orbit coupling a gap in r²SCAN+rVV10 is usually too narrow, unless the bands are inverted, so it needn't be nearer the real one than the gap without."], "caution": "Some of these results are doubtful; see the notes after them.", "values": {"host_band_gap_eV": 0.8, "stable_charges": [0, -1], "further_charges_may_be_stable": true, "transition_levels": [{"charges": "0/-1", "above_valence_band_eV": 0.33, "below_conduction_band_eV": 0.48}], "formation_energy_with_fermi_level_at_valence_band_top_eV": {"0": 2.88, "-1": 3.21}, "formation_energy_with_fermi_level_in_mid_gap_eV": 2.81, "growth_for_these_energies": {"favours_the_defect": "most", "chemical_potentials_from_elements_at_0_K_eV": {"N": -1.03, "Te": -0.4}, "in_equilibrium_with": ["the phases into which the crystal would decompose, in its place", "N₂ gas at 1000 K and 1 bar", "solid Cu₂P from Alexandria", "solid InP from the Materials Project", "solid InTe (structure by analogy)", "solid CuIn₅Te₈ from the Materials Project"]}, "unpaired_electrons": {"0": 1, "-1": 0}}, "structure": {"cell": {"a": 4.262, "c": 12.137}, "sites": [["Cu", "1a", 0, 0, 0], ["In", "1d", 0, 0, 0.5], ["In", "2f", 0.5, 0.5, 0.2639], ["P", "2g", 0, 0.5, 0.3817], ["Te", "2g", 0, 0.5, 0.8845]], "relaxed_in": "r²SCAN+rVV10", "starting_structure": "a calculated one, made by putting other elements into a structure from the Materials Project or the Crystallography Open Database and relaxing it with the learned potential PET-OMat"}, "ground_state": {"method": "r²SCAN+rVV10", "program": "our DFT code", "energy_above_hull_meV_per_atom": 12, "magnetic_order": "none"}, "notes_on_the_results": {"notes": ["Aligned by the mean electrostatic potential, HSE06's valence-band top lies 0.39 eV below r²SCAN+rVV10's, and its conduction-band bottom 0.11 eV above r²SCAN+rVV10's, whose gap is 0.31 eV with the supercell's settings. These values leave out spin–orbit coupling, which narrows the ground state's gap by 0.12 eV. Unless it is said below, a deep level stays put while those edges move, so its depth changes by that edge's shift.", "At the level (0/−1) the hole is localised on a pair of Cu that were 3.15 Å apart. Its energy is taken from the orbital that it empties, in the distorted cell with that orbital filled, since r²SCAN would spread it out, and moves with the valence-band top from r²SCAN to HSE06. In our tests holes that spread this far over their neighbours came out 0.2 to 0.3 eV too deep in a cell of the usual size. So this acceptor may really be shallow. It isn't known whether the defect can turn positive, since no starting structure put a second hole into the first one's distortion.", "At a charge of −1, it has 2 Cu at 1.95 Å and 2 In at 2.16 Å, where Te had 2 Cu at 2.55 Å and 2 In at 2.79 Å, and lies 0.3 Å off the site, and 2 Cu atoms have moved 0.8 Å towards the defect's site. At a charge of 0 the defect has the localised hole. It is shared by two Cu, which close from 3.15 to 2.87 Å and hold 30% and 29% of its orbital.", "These energies put the crystal 12 meV per atom above its competing phases of other formulas, which is within the functional's error, so it is taken as level with them, which narrows the chemical potentials' range or fixes them.", "The following capture's numbers are only for information, and aren't settled, since the carrier is loosely trapped, and in GaN such a one's emission came out 0.8 eV too low. At a charge of 0 the defect can capture an electron from the conduction-band bottom, which frees 0.48 eV. The atoms then move, by 2.7 amu^½ Å in mass-weighted distance, and give 0.11 eV to phonons, so the emission peaks at 0.36 eV. Of that relaxation, 0.04 eV is the correction for the cell's size, mostly for the ions' polarisation beyond it. The motion and its forces are only those within the cell. They relax too little within the cell for the phonons' energy to be told from noise, but by a classical estimate the band is 0.18 eV wide at half its height at 300 K. As it came, that energy is 21 meV, for a Huang–Rhys factor of 5.4, which is only for information. The two states' parabolas cross 0.29 eV up, which is the classical barrier to capture without light. Any error in HSE06's gap passes into these energies.", "At a charge of +1 at least one starting structure didn't settle, or rearranged the whole cell, and is left out."]}, "run_times": {"this_property": ["Our DFT code, r²SCAN single point, 2 runs (8 atoms): 10 s (50 k-points) and 14 s (243 k-points) on 4 vCPUs (AMD EPYC).", "Our DFT code, r²SCAN single point with band energies, 4 runs (8 atoms): from 10 s (147 k-points, bands at 4 k-points) to 25 s (100 k-points, bands at 78 k-points) on 4 vCPUs (AMD EPYC), summing to 58 s.", "Our DFT code, HSE06 single point with band energies (8 atoms, 147 k-points, bands at 3 k-points): 2.2 min on 16 vCPUs (AMD EPYC).", "Our DFT code, HSE06 single point (8 atoms, 147 k-points): 69 s on 16 vCPUs (AMD EPYC).", "Our DFT code, r²SCAN DFPT permittivity and Born charges with their ground state (8 atoms, 36 k-points): 4.1 min on 4 vCPUs (AMD EPYC).", "Our DFT code, r²SCAN DFPT Γ-point phonons with their ground state (8 atoms, 36 k-points): 12 min on 4 vCPUs (AMD EPYC).", "pydefect, finite-size charge corrections, 13 runs: 2 to 3 s each on 4 vCPUs (AMD EPYC), summing to 31 s.", "Its runs, timed or not, include those on the perfect crystal, and any on an element, but not those behind its hull of competing phases."]}}